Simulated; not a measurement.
{"formula": "Cu2AlSe3", "space_group": "Cc", "property": "Bader charges", "method": {"name": "r²SCAN, with Bader's analysis of the density", "program": "our DFT code", "known_error": "In our tests on over 100 crystals, our DFT code's and VASP's mean charges of an element differed by 0.01 e in the median, and by about 0.3 e at most, in perchlorates, where our DFT code's match a calculation with all the electrons."}, "notes": ["Sites are numbered by element in the order of the structure's list, and are given only where an element's atoms differ by 0.05 e or more.", "A Bader charge is not an oxidation state: in a salt it's usually smaller, and in an alloy it also counts how the atoms share the space.", "Our own script averages the atoms' charges, and gives any maximum of the density on a bond between two like atoms of a non-metal or metalloid to those atoms.", "Electrons between the atoms, as in an electride, count as an atom's unless the density has a maximum there."], "values": {"mean_charges_e": {"Cu": 0.48, "Al": 2.2, "Se": -1.05}, "charges_of_unlike_sites_e": {"Se1": -1.25, "Se2": -0.95, "Se3": -0.96}, "mean_basin_volumes_Å3": {"Cu": 14.7, "Al": 6.5, "Se": 30.5}}, "structure": {"cell": {"a": 6.813, "b": 11.774, "c": 6.74, "beta": 109.64}, "sites": [["Cu", "4a", 0, 0.083, 0], ["Cu", "4a", 0.013, 0.2496, 0.5025], ["Al", "4a", 0.0167, 0.4145, 0.0111], ["Se", "4a", 0.382, 0.0828, 0.1287], ["Se", "4a", 0.3845, 0.2512, 0.6281], ["Se", "4a", 0.3881, 0.4155, 0.1272]], "relaxed_in": "r²SCAN", "starting_structure": "a calculated one from the Open Quantum Materials Database"}, "ground_state": {"method": "r²SCAN", "program": "our DFT code", "energy_above_hull_meV_per_atom": 0, "magnetic_order": "none"}, "run_times": {"this_property": ["Our DFT code, r²SCAN single point with Bader charges (12 atoms, 360 k-points): 35 s on 16 vCPUs (AMD EPYC)."]}}